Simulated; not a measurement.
{"formula": "CsRb2InI4", "space_group": "P2/m", "property": "relaxed structure and formation energy", "method": {"name": "r²SCAN+rVV10", "program": "our DFT code"}, "notes": ["A learned potential took the relaxation's first steps, and DFT finished it. No distortion of lower symmetry was looked for, except any that an order of spins or orbitals brings, so the crystal may be unstable against one.", "The values with spin–orbit coupling rest on a further run, with no atom moved. All the others leave it out. In our tests on six compounds, our DFT code and VASP differed by 0.01 eV per atom on average in the coupling's effect on the formation energy.", "The hull is built from a list of measured and predicted phases of these elements, in the same method. Most of those were relaxed by a learned potential and then loosely by DFT, which in a few left the potential's cell as it was.", "A label such as Rb1 counts that element's sites, in the structure's order.", "The formation energy is relative to bcc Cs, bcc Rb, fcc In and solid I₂.", "Our list of phases has no other structure of this formula, so none was compared.", "The gap of a halide in r²SCAN+rVV10 is typically 25 to 35% too narrow, by our tests."], "structure": {"cell": {"a": 8.964, "b": 5.161, "c": 8.942, "beta": 109.36}, "sites": [["Cs", "1a", 0, 0, 0], ["Rb", "1e", 0.5, 0.5, 0], ["Rb", "1g", 0.5, 0, 0.5], ["In", "1f", 0, 0.5, 0.5], ["I", "2m", 0.2453, 0, 0.7353], ["I", "2n", 0.2548, 0.5, 0.2662]], "relaxed_in": "r²SCAN+rVV10", "before_relaxation": {"source": "a calculated one from the Alexandria database", "space_group": "P2/m", "cell": {"a": 9.139, "b": 5.289, "c": 9.145, "beta": 109.46}, "sites": [["Cs", "1a", 0, 0, 0], ["Rb", "1e", 0.5, 0.5, 0], ["Rb", "1g", 0.5, 0, 0.5], ["In", "1f", 0, 0.5, 0.5], ["I", "2m", 0.2438, 0, 0.7352], ["I", "2n", 0.2534, 0.5, 0.2651]]}}, "values": {"formation_energy_eV_per_atom": -1.393, "energy_above_hull_meV_per_atom": 43, "cohesive_energy_eV_per_atom": 2.76, "band_gap_eV": 3.26, "gap_is_direct": false, "least_direct_gap_eV": 3.31, "density_g_per_cm3": 3.94, "volume_Å3_per_atom": 48.79, "magnetic_order": "none", "formation_energy_with_spin_orbit_eV_per_atom": -1.378, "band_gap_with_spin_orbit_eV": 3.17, "least_direct_gap_with_spin_orbit_eV": 3.21, "dimensions_of_bonding": 3, "is_polar": false, "nearest_neighbours_Å": {"In–I": 3.57, "Rb–I": 3.58, "Cs–I": 3.73}, "neighbours": {"Cs": "6 I at 3.73 Å [CsI₆ octahedron]", "Rb1": "6 I (4 at 3.73 and 2 at 3.74 Å) [RbI₆ octahedron]", "Rb2": "6 I at 3.58 Å [RbI₆ octahedron]", "In": "6 I (2 at 3.57 and 4 at 3.59 Å) [InI₆ octahedron]", "I1": "3 Rb (1 at 3.58 and 2 at 3.73 Å), 2 In at 3.59 Å and 1 Cs at 3.73 Å", "I2": "1 In at 3.57 Å, 3 Rb (2 at 3.58 and 1 at 3.74 Å) and 2 Cs at 3.73 Å"}, "lowest_mixture_of_other_formulas": [{"formula": "RbI", "space_group": "Fm-3m", "share_of_atoms": 0.5, "formation_energy_eV_per_atom": -1.71, "structure_is_from": "the Materials Project"}, {"formula": "CsI", "space_group": "Pm-3m", "share_of_atoms": 0.25, "formation_energy_eV_per_atom": -1.802, "structure_is_from": "the Materials Project"}, {"formula": "InI", "space_group": "Cmcm", "share_of_atoms": 0.25, "formation_energy_eV_per_atom": -0.522, "structure_is_from": "the Materials Project"}], "energy_above_that_mixture_meV_per_atom": 43}, "notes_on_the_results": {"notes": ["Through its 6 I, In shares edges with 2 In. That count leaves out Cs and Rb.", "No moments survive from a start with parallel spins.", "The band gap is indirect, from a point near k = (0, 0.4, 0) to the zone-boundary point k = (0, 0, 0.5). The least direct gap lies at the zone-boundary point k = (0.5, 0, 0). Here k is in the reciprocal axes of the conventional cell."], "on_the_method": {"known_error": "On compounds with a large volume per atom in our tests, it missed measured formation enthalpies by 0.06 eV per atom and volumes by 1.7% on average. Its competing phases and elements may have used any of our builds. Put on one zero, their energies agreed within 0.13 meV per atom in nine of ten, but about one magnetic run in fifty ended in another state."}}, "run_times": {"relaxation_and_ground_state": ["The learned potential PET-MAD, first guess at the structure, which DFT may not use (8 atoms): 11 s on 4 vCPUs (AMD EPYC).", "Our DFT code, r²SCAN+rVV10 single point, 2 runs (8 atoms): 7 s (16 k-points) and 17 s (32 k-points, spin-polarised) on 4 vCPUs (Intel Xeon).", "Our DFT code, r²SCAN+rVV10 relaxation, 2 runs (8 atoms): 11 s (120 k-points, 2 steps) and 13 s (32 k-points, 5 steps) on 16 vCPUs (Intel Xeon).", "Our DFT code, r²SCAN+rVV10 single point with band energies (8 atoms, 32 k-points, bands at 47 k-points): 5 s on 16 vCPUs (Intel Xeon).", "Our DFT code, r²SCAN+rVV10 single point with band energies (8 atoms, 32 k-points, bands at 17 k-points): 14 s on 4 vCPUs (Intel Xeon).", "Our DFT code, r²SCAN+rVV10+SOC single point with band energies (8 atoms, 16 k-points, bands at 12 k-points): 14 s on 16 vCPUs (Intel Xeon).", "Together these used 15 vCPU-minutes."]}}